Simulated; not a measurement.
{"formula": "YNiSn2", "space_group": "Immm", "property": "Mössbauer parameters", "of": {"nucleus": "119Sn"}, "method": {"name": "r²SCAN", "program": "dft", "known_error": "In our tests its isomer shifts missed 27 measured ones by 0.12 mm/s on average, and its splittings were typically a quarter off, and too large for tin(II)."}, "notes": ["The parameters are for atoms at rest. Velocities are for the γ ray of 23.87 keV. The splitting has the sign of eQVzz, for the excited level's tabulated quadrupole moment Q of −132 mb (Stone, IAEA, INDC(NDS)-0833, 2021). A site's number counts its element's sites in the structure's order.", "The isomer shift is against CaSnO₃ or SnO₂, from the density at the nucleus by a straight line that is fitted to the measured shifts of 27 sites. How well it ranks similar crystals hasn't been tested.", "Spin–orbit coupling is left out, which can move the gradients at and beside Sn. In our tests it moved some heavy elements' by next to nothing, and Bi's in Bi₂Se₃ by over half."], "caution": "The crystal's structure or ground state is in some doubt; see the notes after the results.", "structure": {"cell": {"a": 4.411, "b": 9.147, "c": 17.139}, "sites": [["Y", "4g", 0, 0.2363, 0], ["Y", "4i", 0, 0, 0.2045], ["Ni", "8l", 0, 0.2531, 0.3523], ["Sn", "4i", 0, 0, 0.4168], ["Sn", "4j", 0.5, 0, 0.0804], ["Sn", "8l", 0, 0.3362, 0.1972]], "relaxed_in": "r²SCAN", "starting_structure": "a calculated one from the Alexandria database"}, "values": {"sites": {"Sn1": {"isomer_shift_mm_per_s": 2.05, "quadrupole_splitting_mm_per_s": 1.54, "Vzz_1e21_V_per_m2": -18.5, "asymmetry": 0.04, "Vzz_axis": "along b"}, "Sn2": {"isomer_shift_mm_per_s": 1.7, "quadrupole_splitting_mm_per_s": -0.7, "Vzz_1e21_V_per_m2": 7.71, "asymmetry": 0.75, "Vzz_axis": "along c (towards a neighbouring Sn)"}, "Sn3": {"isomer_shift_mm_per_s": 1.87, "quadrupole_splitting_mm_per_s": -1.54, "Vzz_1e21_V_per_m2": 18.5, "asymmetry": 0.07, "Vzz_axis": "at 89° to its shortest bond (to Ni)"}}, "mean_isomer_shift_mm_per_s": 1.87}, "ground_state": {"method": "r²SCAN", "program": "dft", "energy_above_hull_meV_per_atom": 32, "magnetic_order": "none"}, "notes_on_the_results": {"notes": ["By Löwdin's projections, Sn1's valence shell holds 1.48 s and 2.85 p electrons, of which the p orbital along the axis of Vzz holds 1.10 electrons, and the two across it 0.88 each on average; Sn2's valence shell holds 1.34 s and 3.18 p electrons, of which the p orbital along the axis of Vzz holds 0.93 electrons, and the two across it 1.12 each on average; Sn3's valence shell holds 1.38 s and 2.88 p electrons, of which the p orbital along the axis of Vzz holds 0.83 electrons, and the two across it 1.02 each on average. These counts move charge from anions to cations, so they compare only between sites with like neighbours, and to about 0.03 electron. In our tests such counts followed large changes of a gradient, but not always those of about 10%. In a few test crystals an s electron was worth about +3.6 mm/s of shift, and a p electron −0.4.", "The remaining notes are on the crystal's structure and ground state.", "The crystal lies 32 meV per atom above another structure of this formula, one from the Materials Project in space group Pnma."]}, "run_times": {"this_property": ["r²SCAN single point with electric field gradients, 2 runs (16 atoms): 21 s (288 k-points) and 37 s (648 k-points) on 16 vCPUs (Intel Xeon).", "r²SCAN single point (16 atoms, 288 k-points): 36 s on 16 vCPUs (Intel Xeon).", "Together these used 25 vCPU-minutes."]}}